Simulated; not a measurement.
{"formula": "VP2S6", "space_group": "P1", "property": "electronic permittivity and Born charges", "method": {"name": "HSE06 perturbation theory, with the ions held, on the structure from r²SCAN+rVV10, in its magnetic order", "program": "dft", "known_error": "In our tests of HSE06 on 15 magnetic insulators, beside four in which it gave no value or didn't finish, the electronic permittivity was typically 6% from the measured one, and no crystal's mean error was much over 10%, except in two compounds of Eu, whose values were 20 and 51% too high, but no tested crystal was made of layers or chains."}, "notes": ["The indices and the reflectance, at normal incidence, hold well below the gap and above the vibrations, and the polarisability is by Clausius and Mossotti's relation. A single permittivity is a mean over directions, and the single index and the reflectance follow from the mean electronic permittivity. The principal indices are listed lowest first, and the birefringence is their spread.", "Tensors have x along a and y in the plane of a and b, and a Born tensor is that of the atom at its site's listed position, with a row for each direction of the field. An element's sites are numbered in the structure's order.", "The structure's stability wasn't tested in HSE06.", "The remaining notes are on the crystal's structure and ground state.", "Without a U, the gap in r²SCAN+rVV10 of a compound with moments on an open d shell can be several times too narrow.", "r²SCAN+rVV10 can choose the wrong magnetic order, or give one to a crystal that really has none."], "caution": "Some of these results are doubtful; see the notes after them.", "structure": {"cell": {"a": 5.891, "b": 5.93, "c": 7.114, "alpha": 66.01, "beta": 66.42, "gamma": 60.23}, "sites": [["V", "1a", 0, 0, 0], ["P", "1a", 0.6257, 0.5886, 0.1708], ["P", "1a", 0.7286, 0.7024, 0.8281], ["S", "1a", 0.0743, 0.3784, 0.7511], ["S", "1a", 0.2483, 0.8756, 0.2486], ["S", "1a", 0.4088, 0.7568, 0.7513], ["S", "1a", 0.6279, 0.2146, 0.2486], ["S", "1a", 0.7944, 0.0403, 0.7505], ["S", "1a", 0.9165, 0.5908, 0.2485]], "relaxed_in": "r²SCAN+rVV10", "starting_structure": "a calculated one from the Alexandria database"}, "values": {"electronic_permittivity": 7.84, "refractive_index": 2.8, "principal_refractive_indices": [2.307, 3.015, 3.02], "birefringence": 0.713, "reflectance_below_the_gap": 0.224, "electronic_polarisability_Å3_per_formula_unit": 31.7, "electronic_permittivity_tensor": [[9.06, -0.01, 0.38], [-0.01, 9.11, -0.01], [0.38, -0.01, 5.36]], "born_charges_e": [{"site": "V", "mean": 4.03, "tensor": [[5.25, -0.07, 0.71], [0.02, 3.99, -0.05], [0.44, -0.06, 2.85]]}, {"site": "P1", "mean": 2.68, "tensor": [[3.77, -2.03, -0.08], [1.07, 3.91, 0.08], [0.33, 0.08, 0.36]]}, {"site": "P2", "mean": 2.7, "tensor": [[3.78, 2.04, -0.12], [-1.12, 3.85, -0.06], [0.22, -0.08, 0.49]]}, {"site": "S1", "mean": -1.6, "tensor": [[-1.19, -0.5, 0.25], [-0.15, -2.93, 1.19], [0.15, 0.53, -0.67]]}, {"site": "S2", "mean": -1.62, "tensor": [[-2.86, 1.02, -0.83], [1.2, -1.42, 0.54], [-0.54, 0.11, -0.58]]}, {"site": "S3", "mean": -1.47, "tensor": [[-2.32, 0.45, 0.4], [0.64, -1.51, -0.64], [-0.05, -0.2, -0.57]]}, {"site": "S4", "mean": -1.6, "tensor": [[-1.23, 0.56, 0.25], [0.16, -2.91, -1.12], [0.09, -0.52, -0.64]]}, {"site": "S5", "mean": -1.65, "tensor": [[-2.91, -1.05, -0.89], [-1.2, -1.42, -0.58], [-0.56, -0.1, -0.62]]}, {"site": "S6", "mean": -1.48, "tensor": [[-2.28, -0.43, 0.31], [-0.63, -1.55, 0.64], [-0.08, 0.24, -0.62]]}]}, "ground_state": {"method": "r²SCAN+rVV10", "program": "dft", "energy_above_hull_meV_per_atom": 35, "magnetic_order": "ferromagnetic", "kind_of_order_is_decided_in_this_method": false}, "notes_on_the_results": {"notes": ["Light that passes straight through the layers has indices of 3.006 and 3.018, which differ by 0.012.", "Where the gap without exact exchange is narrow or closed, as it is here, HSE06's electronic permittivity can be far off.", "The remaining notes are on the crystal's structure and ground state.", "The crystal's relaxation began in space group R3 with 9 atoms in the primitive cell, and didn't keep that symmetry."]}, "run_times": {"this_property": ["HSE06 single point (9 atoms, 48 k-points, spin-polarised): 32 s on 16 vCPUs (AMD EPYC).", "HSE06 DFPT permittivity and Born charges with their ground state (9 atoms, 48 k-points, further k-points of its own for the field's response, spin-polarised): 11 min on 32 vCPUs (AMD EPYC).", "Together these used 6.2 vCPU-hours."]}}